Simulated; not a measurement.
{"material": "amorphous Hf₄₄Zr₃₂Al₁₆Ta₈ oxide", "nominal_atomic_percent": {"Al": 5.41, "Hf": 14.86, "O": 66.22, "Ta": 2.7, "Zr": 10.81}, "how_its_cells_were_made": "The learned potential PET-MAD-S 1.6 cooled 6 melts of about 100 atoms (starting temperature 4100 to 4400 K) at 90 to 280 K/ps, with its pressure corrected to DFT's, to 45% of their starting temperature, and then to 300 K in a few ps. VASP, in r²SCAN+rVV10 without spin, then relaxed each glass's atoms and volume at 0 K. Springs kept the hot anions from pairing. So fast a quench leaves more disorder than a real glass has, and the composition may really crystallise or unmix.", "cell": "Number 5 of 6. One cell's values scatter about the glass's.", "atoms_in_the_cell": {"Al": 6, "Hf": 15, "O": 66, "Ta": 2, "Zr": 11}, "structure": {"method": "A learned potential's quench, last relaxed in r²SCAN+rVV10 by our DFT code.", "cubic_cell_side_angstrom": 10.687, "positions_angstrom": {"Al": [[3.41, 3.66, 3.41], [8.39, 7.93, 10.25], [9.29, 5.63, 0.71], [0.85, 7.71, 1.26], [6.75, 5.44, 10.11], [6.15, 4.28, 2.22]], "Hf": [[3.51, 7.0, 0.24], [5.49, 8.96, 6.23], [6.11, 3.1, 6.73], [5.3, 1.32, 3.96], [8.81, 2.59, 1.33], [3.61, 10.22, 1.01], [8.21, 5.58, 7.44], [1.24, 4.28, 1.48], [5.31, 5.89, 5.08], [0.95, 9.06, 4.53], [9.86, 9.68, 7.64], [6.57, 7.56, 2.41], [1.09, 4.47, 8.94], [0.61, 6.37, 6.45], [3.98, 6.07, 8.0]], "O": [[2.1, 5.46, 7.4], [0.08, 4.98, 10.57], [9.75, 1.98, 9.96], [0.04, 4.42, 5.46], [0.66, 8.16, 7.71], [8.2, 6.63, 3.51], [6.6, 1.57, 8.1], [5.2, 6.37, 9.64], [4.4, 1.53, 0.2], [8.67, 3.35, 7.14], [5.27, 0.08, 2.3], [2.31, 8.64, 0.83], [2.07, 9.64, 6.28], [7.25, 1.85, 0.08], [3.3, 4.19, 1.67], [10.0, 4.97, 2.28], [5.77, 4.33, 0.51], [8.35, 4.18, 10.66], [9.85, 9.02, 5.64], [7.69, 9.01, 0.93], [8.22, 0.82, 2.21], [9.51, 0.83, 6.63], [5.01, 4.83, 6.86], [9.91, 7.44, 0.49], [9.39, 2.51, 4.47], [1.14, 1.65, 5.39], [6.91, 4.34, 8.54], [4.83, 8.0, 1.41], [3.76, 4.95, 4.5], [7.09, 4.62, 5.42], [8.65, 9.16, 9.02], [5.97, 7.87, 4.41], [5.2, 3.1, 3.05], [9.29, 6.32, 5.77], [5.32, 10.04, 10.28], [1.85, 6.29, 1.33], [1.56, 3.5, 3.31], [7.99, 6.54, 9.21], [3.28, 1.87, 3.87], [4.31, 7.27, 6.4], [10.48, 10.36, 0.63], [0.2, 8.37, 2.75], [2.87, 0.89, 7.72], [7.54, 6.44, 0.87], [2.96, 5.23, 9.76], [4.4, 9.67, 7.76], [4.48, 2.94, 8.66], [0.68, 2.87, 7.84], [2.23, 10.36, 3.82], [3.0, 7.82, 9.06], [7.39, 9.72, 6.11], [6.95, 1.67, 5.02], [2.14, 0.82, 1.45], [1.83, 3.03, 10.41], [1.42, 7.21, 4.91], [7.77, 3.75, 2.64], [5.76, 5.81, 2.95], [10.32, 0.06, 3.67], [7.96, 9.34, 3.57], [2.78, 10.53, 9.85], [0.65, 10.52, 8.66], [6.99, 7.11, 6.66], [4.67, 10.34, 5.04], [4.63, 2.1, 5.94], [10.19, 5.46, 8.03], [0.08, 2.33, 1.6]], "Ta": [[10.41, 2.69, 6.22], [2.31, 9.46, 8.19]], "Zr": [[2.98, 0.77, 5.73], [1.22, 1.45, 3.21], [6.63, 0.14, 0.82], [8.52, 0.44, 4.83], [4.02, 3.45, 10.55], [9.42, 9.66, 2.08], [4.61, 0.89, 8.84], [0.89, 1.08, 10.41], [8.13, 7.91, 5.13], [8.98, 4.73, 4.12], [8.1, 2.66, 9.05]]}}, "density": {"method": "The volume that VASP's r²SCAN+rVV10 gave after the learned potential's quench.", "known_error": "It was 4% from the measured density (root mean square) in 45 oxide glasses and dense films.", "g_per_cm3": 7.16}, "thermal_conductivity": {"method": "Calculated by the harmonic theory of Allen and Feldman, in r²SCAN+rVV10 without spin, by our plane-wave PAW DFT code. That relaxed the cell's atoms again at its volume, to 0.003 eV/Å, and found its force constants by perturbation theory, at 500 eV and Γ. They were interpolated to 4×4×4 wavevectors, with the long-ranged forces of the Born charges. A mode's diffusivity sums its couplings to the others by the heat flux, and we gave that sum's delta function a Gaussian's standard deviation of 1.2 meV, which is four spacings of the lower half of the modes. The modes have Bose–Einstein statistics, and the structure is frozen at every temperature. Anharmonicity, the long free paths of sound waves, any electrons' heat and a film's interfaces are left out.", "known_error": "It usually reads low, and it failed its check on films. For about 55 bulk oxide glasses at room temperature, it gave a median 0.8 of the measured value, and 0.65 to 1.1 for eight in ten. About a quarter of those were measured as diffusivities, which we multiplied by our own heat capacities. For 19 oxide and nitride films the median was 0.8 too, but that range was 0.5 to 1.6, and it predicted the changes between one laboratory's films no better than assuming none. In–Zn and In–Ga–Zn oxides read 0.45 to 0.75, and no oxide of Hf or Zr could be checked. Other temperatures are nearly unchecked, and the cold values can be much lower still, as Si₃N₄'s was at 100 K.", "cautions": ["Some of these results are doubtful; see the notes after them."], "at_300_k_w_per_m_k": 0.907, "along_x_y_and_z_at_300_k_w_per_m_k": [0.935, 0.869, 0.916], "by_temperature_w_per_m_k": {"100 K": 0.421, "150 K": 0.599, "200 K": 0.735, "250 K": 0.835, "300 K": 0.907, "400 K": 0.997, "500 K": 1.05, "600 K": 1.08}, "notes_on_the_results": {"cautions": ["In this cell, some interpolated modes away from Γ are imaginary, and are left out."]}}, "dielectric_response": {"method": "Perturbation theory in r²SCAN+rVV10 by our DFT code, on a shifted 2×2×2 mesh, with the ions' part from the harmonic modes at Γ. One soft mode can dominate that part in a cell.", "known_error": "These weren't themselves checked against measurements. In 356 oxide cells both constants were a median 2% above those of a method in VASP, whose static constant erred by about 25% against measured oxides. That one was 1.6 to 1.8 times too high for five of nine films with much La or Zr, and only 0.4 to 0.6 of the four highest measured constants, those of Nb₂O₅, SrTa₂O₆, LaLuO₃ and a bismuth borate.", "electronic_dielectric_constant": 4.26, "static_dielectric_constant": 22.2, "mean_born_charges_e": {"Al": 3.16, "Hf": 4.93, "O": -2.43, "Ta": 6.1, "Zr": 5.02}}, "notes_on_the_results": {"remarks": ["1 of the 6 melts showed Bragg peaks at first, and ended amorphous only when cooled again, faster."]}, "run_times": ["r²SCAN+rVV10 relaxation, perturbation theory with a field and Allen–Feldman sums in our DFT code (100 atoms): 607 s on 16 vCPUs (AMD EPYC)."]}